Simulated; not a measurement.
{"formula": "Sn2Mo15S19", "space_group": "P6_3/m", "property": "magnetic ground state among collinear orders", "method": {"name": "r²SCAN", "program": "dft", "known_error": "On metals with no moment on V to Ni or in an f shell in our tests, it told rightly whether a magnet has a net moment or is an antiferromagnet in 4 of 7, gave moments to 7 of 18 that have no magnetic order, and made weak magnets' moments several times too large. Its competing phases and elements may have used any of our builds. Put on one zero, their energies agreed within 0.13 meV per atom in nine of ten, but about one magnetic run in fifty ended in another state."}, "notes": ["The moments are spins alone, and a site's is that within a sphere whose radius is about 0.4 of its atom's shortest bond.", "A label such as Mo2 counts that element's sites, in the structure's order.", "The values with spin–orbit coupling rest on a further run, with no atom moved and the spins started along c. All the others leave it out.", "The polarisation is averaged over about 0.1 eV."], "caution": "Some of these results are doubtful; see the notes after them.", "values": {"magnetic_order": "ferromagnetic", "kind_of_order_is_decided_in_this_method": false, "net_moment_μB_per_formula_unit": 1.62, "magnetisation_T": 0.026, "site_moments_μB": {"Mo2": 0.13, "S1": 0.05}, "spin_polarisation_at_fermi_level_percent": 8, "with_spin_orbit": {"net_spin_moment_μB_per_formula_unit": 1.57}, "without_it_on_the_same_k_points": {"net_spin_moment_μB_per_formula_unit": 1.68}, "list_of_orders": [{"order": "parallel spins", "energy_meV_per_magnetic_atom": 0}, {"order": "no moments", "energy_meV_per_magnetic_atom": 4.2}]}, "structure": {"cell": {"a": 9.333, "c": 18.998}, "sites": [["Sn", "4f", "1/3", "2/3", 0.1002], ["Mo", "6h", 0.5066, 0.1595, 0.25], ["Mo", "12i", 0.0177, 0.8462, 0.5596], ["Mo", "12i", 0.1776, 0.4957, 0.6335], ["S", "4e", 0, 0, 0.1576], ["S", "4f", "1/3", "2/3", 0.5359], ["S", "6h", 0.3499, 0.3072, 0.25], ["S", "12i", 0.0089, 0.629, 0.6419], ["S", "12i", 0.039, 0.7165, 0.0508]], "relaxed_in": "r²SCAN", "starting_structure": "a calculated one from the Materials Project"}, "ground_state": {"method": "r²SCAN", "program": "dft", "energy_above_hull_meV_per_atom": 46}, "notes_on_the_results": {"notes": ["By their coarse meshes of k-points, the list's energies can be several meV off.", "The magnetic order is undecided, since the lowest states are too close to rank with confidence. One of them has no moments, and the values are for another. DFT often gives a metal weak moments that the real one lacks, so this one's may not be real.", "No state is clearly lower than this one, of those found from eight collinear starts. The list's distances and energies, per magnetic atom, are from rougher runs with fewer k-points, on the structure relaxed from parallel spins. With the two compared states relaxed and with the full k-points, the best other state lies 3.8 meV per magnetic atom higher. One rougher run, whose opposed spins are slight within the atomic spheres, ended 1.1 meV per magnetic atom below parallel spins, and isn't counted among the other states. The atoms that count as magnetic here are 2/5 of the Mo.", "The ground state's Fermi level lies about 0.3 eV below a gap of about 0.5 eV, with 8 holes between them for every 72 atoms. It isn't a half-metal: the majority spin has a gap of 0.63 eV, but the Fermi level lies 0.18 eV below it."]}}